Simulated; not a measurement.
{"molecule": "Nb(NH2)4", "what": "How tetraamidoniobium ionises, takes up an electron and breaks into ions, in the gas", "formula": "H8N4Nb", "ligands": {"NH2": "amido"}, "about": "Each species is calculated as one molecule in vacuum, in its lowest form found. Molecules are chosen to fill series, and some have never been made.", "series": ["The ions of M(NH2)4, in the gas", "The ions of NbX4, in the gas", "The ions of Nb(NH2)ₙ, in the gas", "Ions by the loss of NH2 from M(NH2)4, in the gas", "Ions by the loss of X from NbX4, in the gas", "Ions by the loss of NH2 from Nb(NH2)ₙ, in the gas"], "method": {"program": "PySCF 2.15.1, with density fitting. Our own code converges most of its orbitals, by direct minimisation, moves the atoms, and does some of its sums in a faster order.", "structures": "Relaxed in ωB97X-D3(BJ) and def2-TZVP (def2-SVP on C and H past 12 atoms), with core potentials beyond Kr, and with diffuse s and p functions for an anion. Differences of its forces gave the harmonic vibrations. Hirshfeld's charges and spins rest on spherical, spin-restricted Hartree–Fock atoms in their ground configurations, with fractional fillings.", "search": "A neutral's shapes, conformers and spins were searched with the learned potential OrbMol-v2, and then with DFT. Each ion was relaxed in its likely spins, first in def2-SVP, from the neutral's structure, from forms that the potential proposed and, with up to 8 atoms, from stretched and bent ones. It's the lowest form that any start reached, even if its bonds changed. Other isomers weren't searched for, and may lie lower.", "energies": "Differences of single points on those structures, with all electrons and scalar relativity (X2C), in x2c-TZVPPall with diffuse s, p and d functions (on H, x2c-TZVPall with a diffuse s). Each electronic state is the lowest found in ωB97X-D3(BJ), and the other methods start from it. Open shells are unrestricted, and so is a singlet where that was found to lower it. The main method is ωB97M-V, whose VV10 term is added after convergence, and B2GP-PLYP is a double hybrid. Each species has the spin that is lowest in ωB97M-V, unless all three other functionals put another lower. PBE0, and r²SCAN more so, tend to spread a hole or an extra electron too widely, which makes such ions too stable. An anion counts only if it holds its electron, in ωB97M-V and at its own structure, since the energy of one that doesn't depends on the basis.", "CCSD(T)": "On BHandHLYP's determinant of the same state, in x2c-QZVPPall with diffuse s to f functions (on H, x2c-TZVPPall with diffuse s and p). The empty orbitals are cut to the natural ones with fillings over about 10⁻⁴, and MP2 adds the rest. The valence is correlated, with the outer core of groups 1 to 12 and the filled d shell of groups 13 and 14. It isn't extrapolated to a complete basis.", "shared_terms": "Every method's value includes the same spin–orbit shift, from two-component X2C with Boettger's screening, in a split-valence basis, with 30% exact and 70% non-collinear Slater exchange, whose spin part is scaled where a transition metal's spin would otherwise change. In tests that scaling itself lowered a state by up to 0.14 eV (2% of an ionisation energy), and which states had it isn't recorded. The shift can also miss much of a degenerate level's lowering, which matters most in small radicals of heavy metals. Adiabatic values and thresholds are for 0 K, with the same unscaled zero-point energies. Vertical ones have none. An affinity is positive where the anion lies below the neutral.", "neutrals_whose_search_was_refined_in_PBE0-D3(BJ)_in_dft": ["Nb(NH2)4", "NH2"]}, "checks_against_measurements": ["On 24 measured vertical ionisation energies of transition metals' compounds (d⁰ and d¹⁰ halides and oxides, metallocenes and two carbonyls), ωB97M-V is off by a mean of 0.22 eV (2.3%), which passes the limit of 5% that was set beforehand, as do its trends. It had no case like this one, so this counts as unchecked.", "On 23 measured adiabatic ionisation energies of transition metals' compounds (small oxides, carbonyls, Cp compounds and three monofluorides), ωB97M-V is off by a mean of 0.22 eV (2.9%), which passes the limit of 5% that was set beforehand, as do its trends. It had no case like this one, so this counts as unchecked.", "On 36 measured adiabatic electron affinities of transition metals' compounds (mostly oxides and carbonyls, with only two halides), ωB97M-V is off by a mean of 0.20 eV (9.8%), which passes the limit of 12% that was set beforehand, as do its trends. It had no case like this one, so this counts as unchecked.", "On 14 measured vertical detachment energies (two thirds of them of metal halides' closed-shell anions), ωB97M-V is off by a mean of 0.13 eV (2.7%), but that is too few to judge. It gave no value for 1 more. Its mean signed error is -2.0%, and its largest is 0.22 eV. Its differences between related molecules are 17% off, and 5 of the 5 that are clearly not zero have the right sign. The other methods' mean errors are PBE0-D3(BJ) 11.1% on 14, r²SCAN-D4 15.0% on 14, B2GP-PLYP-D3(BJ) 5.4% on 14, CCSD(T) 1.2% on 14.", "On 16 measured thresholds of dissociative ionisation (of halomethanes, three hydrides and three carbonyls), ωB97M-V is off by a mean of 0.25 eV (2.1%), which passes the limit of 3% that was set beforehand, as do its trends. It had no case like this one, so this counts as unchecked.", "Vertical affinities and the other thresholds have no check of their own."], "check_of_the_search": "120 of these molecules, of up to 25 atoms, were drawn at random and calculated again from other starts, with twice the search. Of 63 main-group ones, 59 kept their ionisation energies and adiabatic affinity within 0.05 eV (about 0.5% of an ionisation energy), and in 1 a value changed by over 0.2 eV or only one search found the ion. Of 57 with a transition metal, 54 kept their ionisation energies and adiabatic affinity within 0.05 eV (about 0.5% of an ionisation energy), and in none a value changed by over 0.2 eV or only one search found the ion.", "check_in_a_second_code": "Psi4 1.11 repeated ωB97M-V's single points for 56 small molecules drawn at random, from its own first guess and with no search for the electronic state. Of 99 adiabatic ionisation energies and affinities, 88 agree within 0.02 eV (about 0.2% of an ionisation energy, or 1% of an affinity), and 9 differ by over 0.1 eV. In 8 of those Psi4's total energies are the higher, as they would be if it stopped in a higher state. The median difference is 0.3 meV. ", "doubts": ["Some of these results are doubtful; see the notes after them."], "ionisation": {"vertical_ionisation_energy": {"eV": {"ωB97M-V": 6.36, "PBE0-D3(BJ)": 6.3, "r²SCAN-D4": 6.1, "B2GP-PLYP-D3(BJ)": 6.19, "CCSD(T)": 6.28}, "agreement": "They agree on its sign, and span 0.26 eV (4% of ωB97M-V's).", "of_which_eV": {"spin–orbit": 0.0}}, "adiabatic_ionisation_energy": {"eV": {"ωB97M-V": 5.71, "PBE0-D3(BJ)": 5.61, "r²SCAN-D4": 5.46, "B2GP-PLYP-D3(BJ)": 5.56, "CCSD(T)": 5.64}, "agreement": "They agree on its sign, and span 0.25 eV (4% of ωB97M-V's).", "of_which_eV": {"zero-point": 0.02, "spin–orbit": 0.0}}, "the_ion's_relaxation_from_the_neutral's_structure_in_ωB97M-V_eV": -0.68, "the_orbital_that_is_emptied_in_ωB97M-V": {"percent_on": {"Nb 4d": 84, "H 1s": 12}, "rms_radius_Å": 1.4, "without_that_electron_it_is_a": "singlet"}}, "attachment": {"adiabatic_electron_affinity": {"eV": {"ωB97M-V": -0.33, "PBE0-D3(BJ)": -0.43, "r²SCAN-D4": -0.37, "B2GP-PLYP-D3(BJ)": -0.42, "CCSD(T)": -0.28}, "agreement": "They agree on its sign, and span 0.15 eV (45% of ωB97M-V's).", "of_which_eV": {"zero-point": 0.08, "spin–orbit": 0.0}}, "anion's_vertical_detachment_energy": {"eV": {"ωB97M-V": 0.75, "PBE0-D3(BJ)": 0.69, "r²SCAN-D4": 0.65, "B2GP-PLYP-D3(BJ)": 0.62, "CCSD(T)": 0.7}, "agreement": "They agree on its sign, and span 0.13 eV (17% of ωB97M-V's).", "of_which_eV": {"spin–orbit": 0.0}}, "the_extra_electron's_orbital_in_the_relaxed_anion_in_ωB97M-V": {"percent_on": {"Nb 4d": 60, "Nb 5s": 20, "N 2p": 16}, "rms_radius_Å": 1.8, "without_that_electron_it_is_a": "doublet"}, "notes": ["At the neutral's structure, Nb(NH2)4⁻ isn't bound in these calculations, so no vertical affinity is given.", "In ωB97M-V the anion lies above the neutral and a free electron, so it's at best metastable."]}, "breaking": {"a_threshold_is": "The least energy that an electron has to bring, for two parts at rest in their lowest forms. An ion can appear later than that, since no barrier or rate of breaking is calculated, and attachment happens only at the molecule's resonances, which aren't calculated either. A negative threshold means that the step gives out energy. To break a bond into neutrals or an ion pair, an electron usually has to excite the molecule first, which can take several eV more than the energy given. Only the breaks that are listed were calculated, and another, such as one within a ligand or the loss of H2 or HX, may need less.", "breaks": [{"parts": [{"species": "Nb(NH2)3", "name": "triamidoniobium", "spins": {"Nb(NH2)3": "triplet", "Nb(NH2)3⁺": "doublet", "Nb(NH2)3⁻": "quartet"}, "in_ωB97M-V_eV": {"adiabatic ionisation energy": 5.79, "adiabatic electron affinity": 0.14}}, {"species": "NH2", "name": "amino radical", "spins": {"NH2": "doublet", "NH2⁺": "triplet", "NH2⁻": "singlet"}, "in_ωB97M-V_eV": {"adiabatic ionisation energy": 11.11, "adiabatic electron affinity": 0.67}}], "thresholds": [{"bond dissociation energy at 0 K": "Nb(NH2)4 → Nb(NH2)3 + NH2", "eV": {"ωB97M-V": 3.97, "PBE0-D3(BJ)": 3.87, "r²SCAN-D4": 3.81, "B2GP-PLYP-D3(BJ)": 4.0, "CCSD(T)": 3.98}, "agreement": "They agree on its sign, and span 0.19 eV (5% of ωB97M-V's).", "of_which_eV": {"zero-point": -0.18, "spin–orbit": 0.0}}, {"dissociative ionisation": "e⁻ + Nb(NH2)4 → Nb(NH2)3⁺ + NH2 + 2 e⁻", "eV": {"ωB97M-V": 9.76, "PBE0-D3(BJ)": 9.6, "r²SCAN-D4": 9.44, "B2GP-PLYP-D3(BJ)": 9.67, "CCSD(T)": 9.72}, "agreement": "They agree on its sign, and span 0.32 eV (3% of ωB97M-V's).", "of_which_eV": {"zero-point": -0.14, "spin–orbit": 0.0}, "dissociation_energy_of_Nb(NH2)4⁺_into_these_in_ωB97M-V_eV": 4.05}, {"dissociative ionisation": "e⁻ + Nb(NH2)4 → Nb(NH2)3 + NH2⁺ + 2 e⁻", "eV": {"ωB97M-V": 15.08, "PBE0-D3(BJ)": 14.97, "r²SCAN-D4": 14.89, "B2GP-PLYP-D3(BJ)": 15.08, "CCSD(T)": 15.1}, "agreement": "They agree on its sign, and span 0.21 eV (1% of ωB97M-V's).", "of_which_eV": {"zero-point": -0.24, "spin–orbit": 0.0}, "dissociation_energy_of_Nb(NH2)4⁺_into_these_in_ωB97M-V_eV": 9.37}, {"dissociative attachment": "e⁻ + Nb(NH2)4 → Nb(NH2)3⁻ + NH2", "eV": {"ωB97M-V": 3.83, "PBE0-D3(BJ)": 3.7, "r²SCAN-D4": 3.68, "B2GP-PLYP-D3(BJ)": 3.86, "CCSD(T)": 3.75}, "agreement": "They agree on its sign, and span 0.18 eV (5% of ωB97M-V's).", "of_which_eV": {"zero-point": -0.26, "spin–orbit": 0.0}, "dissociation_energy_of_Nb(NH2)4⁻_into_these_in_ωB97M-V_eV": 3.5}, {"dissociative attachment": "e⁻ + Nb(NH2)4 → Nb(NH2)3 + NH2⁻", "eV": {"ωB97M-V": 3.3, "PBE0-D3(BJ)": 3.33, "r²SCAN-D4": 3.28, "B2GP-PLYP-D3(BJ)": 3.35, "CCSD(T)": 3.25}, "agreement": "They agree on its sign, and span 0.10 eV (3% of ωB97M-V's).", "of_which_eV": {"zero-point": -0.19, "spin–orbit": 0.0}, "dissociation_energy_of_Nb(NH2)4⁻_into_these_in_ωB97M-V_eV": 2.97}, {"ion pair": "e⁻ + Nb(NH2)4 → Nb(NH2)3⁺ + NH2⁻ + e⁻", "eV": {"ωB97M-V": 9.09, "PBE0-D3(BJ)": 9.06, "r²SCAN-D4": 8.91, "B2GP-PLYP-D3(BJ)": 9.03, "CCSD(T)": 9.0}, "agreement": "They agree on its sign, and span 0.18 eV (2% of ωB97M-V's).", "of_which_eV": {"zero-point": -0.15, "spin–orbit": 0.0}}]}], "notes": ["In ωB97M-V the lowest dissociative ionisation here is e⁻ + Nb(NH2)4 → Nb(NH2)3⁺ + NH2 + 2 e⁻, at 9.76 eV. It's the lowest in the other methods too.", "In ωB97M-V the lowest dissociative attachment here is e⁻ + Nb(NH2)4 → Nb(NH2)3 + NH2⁻, at 3.30 eV. It's the lowest in the other methods too."]}, "structures": [{"species": "Nb(NH2)4", "spin": "doublet", "⟨S²⟩_in_ωB97M-V": 0.75, "in_ωB97X-D3(BJ)": {"parts": [{"part": "Nb", "count": 1, "Hirshfeld_charge_e": 0.79, "Hirshfeld_spin": 0.83}, {"part": "NH2", "count": 4, "distances_Å": {"Nb–N": 1.989}, "Hirshfeld_charge_e": -0.2, "Hirshfeld_spin": 0.04}], "angles_degrees": {"N–Nb–N": [107, 114]}, "zero_point_energy_eV": 2.721, "atoms_Å": "Nb 0.000 0.000 0.000; N -1.773 -0.821 0.375; H -2.317 -1.348 -0.297; H -2.149 -0.981 1.301; N 1.523 -1.274 0.121; H 1.969 -1.557 0.985; H 1.804 -1.907 -0.618; N -0.052 0.685 -1.867; H 0.765 0.875 -2.434; H -0.860 1.117 -2.299; N 0.301 1.409 1.372; H 1.207 1.795 1.611; H -0.422 2.006 1.753"}}, {"species": "Nb(NH2)4⁺", "spin": "singlet", "spins_relaxed": ["singlet", "triplet"], "starts_relaxed": {"by the learned potential": 38, "by DFT": 3}, "in_ωB97X-D3(BJ)": {"parts": [{"part": "Nb", "count": 1, "Hirshfeld_charge_e": 1.04}, {"part": "NH2", "count": 4, "distances_Å": {"Nb–N": 1.925}, "Hirshfeld_charge_e": -0.01}], "angles_degrees": {"N–Nb–N": [109, 110]}, "zero_point_energy_eV": 2.743, "atoms_Å": "Nb 0.000 0.000 0.000; N -1.736 -0.749 0.362; H -1.887 -1.427 1.105; H -2.587 -0.624 -0.176; N 1.339 -1.371 0.187; H 2.222 -1.309 0.683; H 1.189 -2.320 -0.145; N 0.037 0.697 -1.795; H -0.354 1.606 -2.029; H 0.505 0.299 -2.602; N 0.355 1.423 1.248; H -0.153 1.639 2.099; H 1.055 2.137 1.065"}}, {"species": "Nb(NH2)4⁻", "spin": "triplet", "⟨S²⟩_in_ωB97M-V": 2.01, "spins_relaxed": ["singlet", "triplet"], "electronic_energies_of_other_low_spins_over_this_one_eV": {"singlet": {"ωB97M-V": 0.06, "PBE0-D3(BJ)": 0.08, "r²SCAN-D4": 0.08, "B2GP-PLYP-D3(BJ)": -0.03}}, "starts_relaxed": {"by the learned potential": 68, "by DFT": 6}, "in_ωB97X-D3(BJ)": {"parts": [{"part": "Nb", "count": 1, "Hirshfeld_charge_e": 0.45, "Hirshfeld_spin": 1.66}, {"part": "NH2", "count": 4, "distances_Å": {"Nb–N": 2.084}, "Hirshfeld_charge_e": -0.36, "Hirshfeld_spin": 0.09}], "angles_degrees": {"N–Nb–N": [95, 147]}, "zero_point_energy_eV": 2.636, "atoms_Å": "Nb 0.000 0.000 0.000; N -1.469 -0.963 1.122; H -2.187 -0.477 1.649; H -1.817 -1.893 0.917; N 0.947 -1.763 -0.584; H 0.958 -2.610 -0.026; H 1.751 -1.794 -1.202; N 0.460 1.026 -1.755; H 0.206 1.993 -1.927; H 0.581 0.577 -2.656; N 0.061 1.695 1.212; H 0.651 2.499 1.027; H -0.144 1.687 2.205"}}], "notes_on_the_results": {"doubts": ["The methods disagree on the spin of Nb(NH2)4⁻: the singlet is lower in B2GP-PLYP-D3(BJ), by up to 0.03 eV. The relaxed Nb(NH2)4⁻ is taken as the triplet in every method.", "The doublet of Nb(NH2)3⁻ lies too close to its quartet to be sure of its spin."]}, "run_times": ["ωB97X-D3(BJ) relaxations of a neutral species, with its vibrations, and its single points in four functionals and with spin–orbit coupling, and its ions at that structure, its Hartree–Fock orbitals and its dipole in small fields, in PySCF (13 atoms): 666 s on 8 vCPUs (AMD EPYC).", "CCSD(T) in a quadruple-zeta basis, in PySCF, 10 runs (10 to 13 atoms): 246 to 3,553 s each on 16 vCPUs (AMD EPYC, Intel Xeon).", "search over the ions' shapes, conformers and spins, with the learned potential OrbMol-v2, 3 runs (3 to 13 atoms): 16 to 114 s each on 4 vCPUs (AMD EPYC).", "ωB97X-D3(BJ) relaxations of a cation, with its vibrations, and its single points in four functionals and with spin–orbit coupling, in PySCF (13 atoms): 561 s on 8 vCPUs (AMD EPYC).", "ωB97X-D3(BJ) relaxations of an anion, with its vibrations, and its single points in four functionals and with spin–orbit coupling, in PySCF (13 atoms): 1,235 s on 8 vCPUs (AMD EPYC).", "search over shapes, conformers and spins, with the learned potential OrbMol-v2 (10 atoms): 84 s on 4 vCPUs (AMD EPYC).", "ωB97X-D3(BJ) relaxations of a neutral species, with its vibrations, and its single points in four functionals and with spin–orbit coupling, and its ions at that structure, its Hartree–Fock orbitals and its dipole in small fields, in PySCF, 2 runs (3 to 10 atoms): 36 to 2,079 s each on 4 vCPUs (AMD EPYC).", "ωB97X-D3(BJ) relaxations of a cation, with its vibrations, and its single points in four functionals and with spin–orbit coupling, in PySCF, 2 runs (3 to 10 atoms): 22 to 1,362 s each on 4 vCPUs (AMD EPYC).", "ωB97X-D3(BJ) relaxations of an anion, with its vibrations, and its single points in four functionals and with spin–orbit coupling, in PySCF, 2 runs (3 to 10 atoms): 26 to 1,553 s each on 4 vCPUs (AMD EPYC).", "CCSD(T) in a quadruple-zeta basis, in PySCF, 3 runs (3 atoms): 9 to 10 s each on 4 vCPUs (AMD EPYC)."]}